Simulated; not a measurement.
{"material": "amorphous SiO₂/largely crystalline HfO₂ with an oxide layer of 50% Ba and 50% Y, at 3.6×10¹⁴ cations/cm²", "family": "thinner and thicker dipole layers between amorphous silica and largely crystalline hafnia", "design": {"dopant": "Y", "codopant": "Ba", "share": 50, "cations": 4}, "added_cations_1e14_per_cm2": {"Ba": 1.81, "Y": 1.81}, "method": "Learned potentials made this structure. NEP89 quenched the two films, and PET-MAD relaxed them, and then, with every mass set to 25 u, melted the middle of the stack at 5000 K, held it at 3200 K for 4.5 ps, cooled it to 1400 K in 9 ps and then to 100 K, and relaxed it. r²SCAN at 500 eV (PAW, Γ point, dipole correction) then relaxed it for up to 12 steps, towards 0.12 eV/Å. Atoms tagged 0 stayed where the potentials put them, and those tagged 2 moved as one body. The undoped stacks' and crystalline oxides' values were calculated beforehand in the DFT code, with the same PAW files. A threshold shift is the vacuum step of a blank, which is the same stack with a layer of HfO₂, less this stack's. The blank's layer has as many cations as this one. What HSE06 adds to the blank is taken from a blank with eight. No cell was tested for whether bonds still join the silica to the hafnia.", "check_against_measurements": "At this dose the method failed its check. With La, Al and Y, mean shifts from the blank were 0.165 V off, where predicting no shift gives 0.166, though the three came out in the measured order. From the stack with no layer, which wasn't the check's zero, they were 0.05 V off. The measured values were interpolated or scaled from other doses, and the other elements and quantities are unchecked at this one. No measured shift was compared for Ba. Measured with Y alone, in other stacks: −0.14 V for 0.1 nm of its oxide, and −0.22 V for 0.7 nm (Zheng et al., IEEE Transactions on Electron Devices, 2022).", "limits": "There is no silicon channel, gate metal or fixed charge, and the layer was put at the interface by hand. The potentials have no explicit long-range electrostatics. PET-MAD's energies favour large dipoles more than r²SCAN's do, so it probably exaggerates differences between layers. The slab's free faces can set its gap. The melt's height is fixed by an assumed volume for each oxide, which the added thickness mostly repeats.", "note": "This is one small glass. Its step scatters from glass to glass by 0.6 to 1.2 V, depending on the layer, so only the mean of many is a prediction. A state's shares are as the DFT code divides it among the atoms, and another division would give other shares.", "zero_of_the_shifts": "The blank only adds HfO₂ to HfO₂, which should shift nothing, yet its vacuum step lies 0.21 ± 0.05 V from that of the stack with no layer, for an unknown cause. So the zero of these shifts is unsure by about that much, and those from the blank were mostly more negative than the measured ones.", "threshold_shift_of_all_cells_V": {"mean": -0.535, "standard_error": 0.074, "cells": 128, "mean_from_the_stack_with_no_layer": -0.322}, "r2SCAN": {"vacuum_step_hafnia_less_silica_eV": -0.636, "slab_gap_eV": 4.086, "highest_filled_state_shares": {"Si": 0.02, "O": 0.96, "Hf": 0.02, "Ba": 0.0, "Y": 0.0}, "lowest_empty_state_shares": {"Si": 0.04, "O": 0.47, "Hf": 0.15, "Ba": 0.3, "Y": 0.03}, "threshold_shift_V": -0.545, "largest_force_left_eV_per_angstrom": 0.574, "dopants": {"Ba": {"effective_coordination_number": 6.12, "oxygen_bond_angstrom": 2.74, "share_of_its_oxygens_on_Si": 0.62, "share_of_its_oxygens_on_Hf": 0.77}, "Y": {"effective_coordination_number": 5.66, "oxygen_bond_angstrom": 2.269, "share_of_its_oxygens_on_Si": 0.36, "share_of_its_oxygens_on_Hf": 0.82}}, "Si_O_Si_bridges": 42, "oxygens_on_one_Si": 12, "O_O_bonds": 0}, "structure_from_the_learned_potentials": {"cell_angstrom": [10.5, 10.5, 28.0], "elements": "Si Si O O O Si O Si Si O O Si O O Si O O O O O O Si O O Si Si Si Si O O O Si O O O O Si O Si O O O O O Si O O O Si O O Si O Si O O Si O O O Si O Si O O O O O Si O Si O O O O Hf O Hf O Hf O O Hf O Hf Hf O O Hf O O O Hf O Hf O Hf O O O Hf O Hf O Hf Hf O Hf O O O O O O O O O O O O Hf O O O O Hf Hf O O Hf O O O Hf Hf Hf O Hf O O Hf O O O Ba Y O O O O O Y Ba", "tags": "011011000100011110110110101111011001110111111100100100111010000011000100212111112222122221121212211111221112212111212121221212121222212221112211111111111", "positions_angstrom": [[5.265, 9.789, 6.226], [7.548, 5.783, 9.261], [9.578, 5.757, 13.397], [4.364, 3.748, 6.631], [8.615, 5.315, 10.403], [10.214, 0.615, 15.43], [2.082, 4.79, 7.281], [4.171, 7.804, 8.239], [0.012, 1.104, 6.953], [3.459, 9.86, 11.954], [4.382, 6.175, 7.958], [0.307, 8.926, 5.961], [2.952, 1.602, 7.436], [0.357, 0.21, 13.942], [9.559, 8.429, 11.305], [7.645, 3.247, 12.681], [5.204, 7.719, 12.084], [5.263, 8.869, 7.603], [9.787, 3.069, 10.923], [8.991, 1.224, 12.388], [6.665, 4.502, 8.751], [4.454, 8.856, 11.112], [1.776, 2.927, 9.176], [0.81, 10.486, 6.064], [10.468, 0.544, 12.396], [8.231, 9.89, 6.198], [0.474, 6.159, 12.71], [6.622, 8.033, 11.238], [9.205, 9.919, 15.715], [1.335, 1.216, 11.874], [0.596, 0.721, 8.451], [8.408, 2.488, 11.506], [9.06, 4.388, 19.173], [3.448, 6.298, 5.59], [4.139, 8.991, 5.3], [8.043, 8.317, 11.957], [2.864, 0.868, 11.52], [7.39, 2.272, 10.247], [2.056, 1.378, 8.769], [1.722, 6.277, 13.685], [9.386, 8.112, 9.757], [10.197, 9.887, 11.345], [6.671, 6.909, 10.073], [2.665, 2.488, 14.761], [10.061, 4.556, 10.355], [3.705, 1.942, 12.367], [1.498, 8.148, 5.17], [10.365, 4.466, 8.757], [8.426, 5.847, 14.546], [6.758, 9.815, 5.539], [2.825, 8.132, 7.381], [6.172, 3.234, 9.672], [8.307, 6.558, 8.05], [2.994, 7.885, 5.773], [3.826, 8.157, 9.795], [2.98, 0.727, 9.918], [3.798, 2.909, 13.737], [8.932, 0.849, 6.59], [0.182, 7.62, 12.067], [9.318, 9.075, 5.272], [3.603, 5.219, 6.851], [0.397, 2.699, 6.842], [4.455, 2.186, 7.237], [5.073, 0.924, 6.4], [5.52, 3.924, 10.987], [0.646, 5.228, 11.343], [5.297, 2.321, 8.636], [10.45, 8.149, 7.379], [1.056, 3.74, 7.951], [5.942, 9.458, 10.691], [9.045, 8.014, 8.209], [8.076, 9.159, 7.631], [2.013, 5.538, 22.77], [0.214, 4.034, 17.162], [9.009, 5.538, 22.767], [8.755, 8.39, 17.051], [5.392, 2.686, 14.118], [3.559, 5.54, 18.702], [7.054, 1.954, 16.937], [7.288, 0.545, 18.573], [9.002, 2.728, 22.826], [2.008, 0.287, 22.776], [0.26, 1.579, 22.404], [0.264, 0.326, 20.821], [8.852, 3.26, 16.896], [9.016, 9.417, 21.307], [9.014, 0.289, 22.778], [0.259, 3.052, 21.018], [3.761, 6.828, 22.402], [6.915, 7.348, 17.752], [4.175, 7.356, 18.317], [5.51, 7.978, 22.83], [7.512, 5.737, 18.747], [5.506, 0.287, 22.763], [2.159, 8.13, 17.871], [7.269, 0.32, 20.82], [2.012, 4.165, 21.299], [7.152, 4.412, 17.365], [2.047, 4.24, 19.111], [1.929, 1.538, 18.707], [6.01, 4.317, 12.895], [5.505, 9.719, 19.072], [9.006, 4.163, 21.301], [7.247, 5.574, 20.82], [0.362, 5.463, 18.632], [3.772, 0.584, 18.723], [8.57, 7.192, 15.454], [5.504, 4.167, 21.303], [2.013, 2.73, 22.827], [9.316, 6.736, 18.234], [2.011, 7.98, 22.828], [2.064, 9.633, 19.266], [0.34, 8.913, 17.46], [5.6, 1.785, 19.088], [7.265, 8.298, 21.018], [9.22, 1.557, 18.274], [5.506, 5.536, 22.781], [8.865, 9.634, 19.038], [3.749, 0.318, 20.815], [3.546, 9.677, 17.219], [5.512, 9.409, 21.299], [5.504, 2.728, 22.827], [1.834, 6.828, 19.307], [3.762, 8.294, 21.01], [4.057, 1.796, 17.076], [3.756, 1.578, 22.396], [5.52, 3.144, 17.607], [3.758, 3.042, 21.002], [5.42, 4.622, 19.162], [7.26, 6.827, 22.404], [0.264, 8.298, 21.008], [0.265, 5.575, 20.815], [7.254, 3.048, 21.008], [0.291, 0.261, 18.589], [0.264, 6.831, 22.398], [2.013, 9.416, 21.301], [3.765, 5.571, 20.818], [5.354, 8.521, 17.22], [0.94, 0.808, 16.47], [1.967, 6.307, 16.896], [7.256, 1.581, 22.398], [9.016, 7.978, 22.83], [3.965, 4.483, 16.922], [6.999, 9.77, 16.937], [7.196, 0.862, 14.557], [3.282, 6.045, 15.116], [3.962, 4.522, 13.466], [4.418, 7.878, 15.526], [6.962, 5.807, 13.753], [8.596, 4.49, 15.367], [9.393, 1.988, 15.336], [2.097, 2.883, 16.963], [2.914, 10.255, 14.848]]}, "structure_after_r2SCAN": {"cell_angstrom": [10.5, 10.5, 28.0], "elements": "Si Si O O O Si O Si Si O O Si O O Si O O O O O O Si O O Si Si Si Si O O O Si O O O O Si O Si O O O O O Si O O O Si O O Si O Si O O Si O O O Si O Si O O O O O Si O Si O O O O Hf O Hf O Hf O O Hf O Hf Hf O O Hf O O O Hf O Hf O Hf O O O Hf O Hf O Hf Hf O Hf O O O O O O O O O O O O Hf O O O O Hf Hf O O Hf O O O Hf Hf Hf O Hf O O Hf O O O Ba Y O O O O O Y Ba", "tags": "011011000100011110110110101111011001110111111100100100111010000011000100212111112222122221121212211111221112212111212121221212121222212221112211111111111", "positions_angstrom": [[5.265, 9.789, 6.226], [7.544, 5.785, 9.258], [9.753, 4.919, 13.498], [4.364, 3.748, 6.631], [8.597, 5.298, 10.395], [9.846, -0.126, 15.237], [2.082, 4.79, 7.281], [4.171, 7.804, 8.239], [0.012, 1.104, 6.953], [3.382, 9.728, 11.929], [4.382, 6.175, 7.958], [0.307, 8.926, 5.961], [2.952, 1.602, 7.436], [0.136, -0.248, 13.787], [9.548, 8.223, 11.337], [7.409, 2.375, 12.603], [5.268, 7.798, 12.08], [5.263, 8.869, 7.603], [9.677, 3.036, 11.015], [9.071, 0.723, 11.813], [6.665, 4.502, 8.751], [4.425, 8.814, 11.072], [1.778, 2.923, 9.176], [0.81, 10.486, 6.064], [10.53, 0.192, 12.236], [8.231, 9.89, 6.198], [0.373, 5.787, 12.751], [6.618, 8.115, 11.139], [8.901, 9.106, 15.424], [1.335, 1.081, 11.919], [0.596, 0.721, 8.451], [8.381, 2.126, 11.35], [8.608, 3.527, 18.92], [3.448, 6.298, 5.59], [4.139, 8.991, 5.3], [7.993, 8.541, 11.864], [2.852, 0.752, 11.507], [7.479, 2.18, 9.993], [2.056, 1.378, 8.769], [1.679, 6.103, 13.599], [9.371, 8.026, 9.765], [10.71, 9.362, 11.354], [6.677, 6.949, 10.027], [2.388, 1.942, 14.595], [10.0, 4.472, 10.351], [3.779, 1.76, 12.323], [1.498, 8.148, 5.17], [10.365, 4.466, 8.757], [8.392, 5.074, 14.388], [6.758, 9.815, 5.539], [2.825, 8.132, 7.381], [6.236, 3.184, 9.627], [8.307, 6.558, 8.05], [2.994, 7.885, 5.773], [3.786, 8.079, 9.789], [2.95, 0.673, 9.902], [3.693, 2.437, 13.858], [8.932, 0.849, 6.59], [-0.395, 7.147, 12.334], [9.318, 9.075, 5.272], [3.603, 5.219, 6.851], [0.397, 2.699, 6.842], [4.455, 2.186, 7.237], [5.073, 0.924, 6.4], [5.604, 3.726, 11.013], [0.657, 5.113, 11.272], [5.297, 2.321, 8.636], [10.45, 8.149, 7.379], [1.056, 3.74, 7.951], [5.85, 9.488, 10.558], [9.045, 8.014, 8.209], [8.076, 9.159, 7.631], [1.577, 4.642, 22.551], [-0.234, 3.194, 16.952], [8.572, 4.641, 22.548], [8.411, 7.603, 16.884], [5.201, 2.099, 14.412], [3.157, 4.651, 18.54], [6.667, 1.1, 16.746], [6.892, -0.282, 18.378], [8.566, 1.832, 22.607], [1.571, -0.609, 22.557], [-0.176, 0.683, 22.185], [-0.172, -0.571, 20.601], [8.399, 2.453, 16.712], [8.579, 8.52, 21.088], [8.577, -0.608, 22.559], [-0.177, 2.156, 20.799], [3.325, 5.931, 22.183], [6.524, 6.508, 17.509], [3.721, 6.369, 17.774], [5.074, 7.081, 22.61], [7.079, 4.886, 18.528], [5.07, -0.609, 22.544], [1.72, 7.28, 17.693], [6.832, -0.576, 20.601], [1.575, 3.269, 21.08], [6.691, 3.601, 17.108], [1.609, 3.389, 18.876], [1.535, 0.711, 18.55], [5.981, 3.703, 12.956], [5.069, 8.827, 18.856], [8.57, 3.266, 21.081], [6.81, 4.678, 20.601], [-0.065, 4.645, 18.392], [3.34, -0.271, 18.515], [8.465, 6.368, 15.34], [5.068, 3.271, 21.084], [1.577, 1.833, 22.608], [8.885, 5.927, 18.111], [1.575, 7.083, 22.609], [1.632, 8.782, 19.064], [-0.077, 8.127, 17.292], [5.153, 0.92, 18.824], [6.829, 7.402, 20.798], [8.792, 0.719, 18.094], [5.07, 4.639, 22.562], [8.443, 8.791, 18.842], [3.312, -0.578, 20.596], [3.111, 8.794, 17.042], [5.075, 8.513, 21.08], [5.067, 1.831, 22.608], [1.469, 5.966, 19.129], [3.326, 7.398, 20.79], [3.607, 0.893, 16.818], [3.32, 0.682, 22.177], [5.085, 2.266, 17.305], [3.322, 2.146, 20.782], [5.001, 3.721, 18.942], [6.824, 5.931, 22.185], [-0.172, 7.402, 20.788], [-0.171, 4.679, 20.596], [6.817, 2.151, 20.789], [-0.108, -0.544, 18.408], [-0.173, 5.935, 22.179], [1.576, 8.519, 21.082], [3.329, 4.675, 20.599], [5.009, 7.726, 17.01], [0.53, 0.052, 16.323], [1.359, 5.518, 16.674], [6.82, 0.685, 22.179], [8.58, 7.081, 22.611], [3.499, 3.63, 16.749], [6.664, 8.959, 16.726], [6.825, -0.009, 14.319], [3.022, 5.446, 15.115], [3.95, 4.046, 13.597], [4.223, 7.266, 15.211], [7.076, 5.231, 13.378], [8.18, 3.682, 15.128], [8.935, 1.189, 15.158], [1.667, 2.1, 16.795], [2.636, 9.569, 14.728]]}, "run_times": ["melt and quench of 2 cells with the learned potential PET-MAD, 64 runs (153 atoms): 1,870 to 5,090 s each on 4 vCPUs (AMD EPYC, Intel Xeon).", "r²SCAN relaxation, 128 runs (153 atoms): 103 to 1,250 s each on 16 vCPUs (AMD EPYC, Intel Xeon).", "HSE06 single point, 4 runs (153 atoms): 381 to 768 s each on 16 vCPUs (AMD EPYC, Intel Xeon)."]}